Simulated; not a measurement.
{"conductor": "Al (fcc)", "boundary": "Σ11 (332)[1-10] symmetric tilt boundary", "disorientation_deg": 50.5, "guest": "Mg", "series": ["The resistance that guests add to the Σ11 (332)[1-10] symmetric tilt boundary of Al (fcc)", "The resistance that Mg adds to conductors' grain boundaries"], "method": "Landauer transmission at zero bias between two semi-infinite perfect crystals, from plane-wave PAW DFT in our DFT code, in r²SCAN, PBEsol and LAK (the meta-GGA of Lebeda, Aschebrock and Kümmel), all on one structure. The junction's potential comes from a slab of 118 atoms, with about 15 Å or more of each crystal, k-points that span 38 Å or more, a Gaussian smearing of 0.1 eV and no search for lower electronic states. Each crystal's potential comes from a bulk run of its own. The plane waves fade out smoothly around 300 eV in r²SCAN, 300 eV in PBEsol and 570 eV in LAK. The conductance per area, G, is averaged over the electrons' energies at 300 K, with the atoms at rest, and is summed over 904 inequivalent k-points in r²SCAN, which the program refined. With G₁ and G₂ the perfect crystals' ballistic conductances, the specific resistance is 1/G − (1/G₁ + 1/G₂)/2, a formula that takes the arriving electrons' directions to be randomised. 1 fΩ m² is 10⁻¹⁵ Ω m². Those sizes and methods are of the cell with 2.67 guests per nm². The clean boundary has the same cutoffs, in its own repeat.", "structure_found_by": "The clean boundary is flat, ordered and at 0 K. 1,744 trials on interatomic potentials, ranked by the learned potential PET-MAD, proposed its forms. r²SCAN relaxed the best in a periodic bicrystal, whose boundaries are about 15 Å apart, and this is the lowest that ended soundly, or the simplest that ties with it. It was then set between two perfect crystals at r²SCAN's lattice, which were held at the offset of that bicrystal's grains, and r²SCAN relaxed the 21 Å between them again, in a slab with about 7 Å or more of each. At 0.89 guests per nm², a learned potential proposed the guest's sites, r²SCAN relaxed 6 of them, and the lowest sound one was taken. Each denser cell starts from that site in a smaller repeat, with no new search, so it needn't be the lowest form at its coverage, and whether it would form wasn't calculated. Every cell was relaxed as a bicrystal with guests at one of its two boundaries, whose grains could part and slide, and then between perfect crystals as the clean one was. The guests are an ordered array, and not a random one. The dilute guest had no moment over 0.1 μB, so no cell has spin.", "tests": "On 15 ordered grain boundaries in 11 conductors, 25 Å of each crystal in the slab changed the resistance by at most 0.5%. Relaxing a region about 10 Å thicker around each of those boundaries changed its resistance by at most 2%. As a second code, SIESTA with TBtrans repeated 200 of our smaller ordered boundaries in PBEsol, on the same structures and by the same formula. Of those, 95 had a guest, and 183 were drawn at random. It gave no result on 2 more. Our DFT code's whole resistance differed from SIESTA's by a median 1.3%, and by at most 20%. In seven null tests, in which the guest was the host's own atom in a shaken supercell, the resistance came within 1.5% of the clean boundary's, and our margin for a real change is twice that. Without the refined run, what the guests add in the main method moved by a median 0.2% of the clean boundary's resistance, and by at most 3%, in 51 cells of 19 cases. A null test at copper's coherent twin was then 3.6% off, so without that run the margin is 7% at a boundary that reflects under a tenth.", "lab_check": "We found no usable measurement of what a known amount of an impurity adds to a boundary's resistance. On elemental metals' clean boundaries this method missed its lab check, as in earlier studies, since real polycrystals resisted up to several times as much.", "the_dilute_site": {"about": "In r²SCAN, PBEsol and RPBE, on r²SCAN's structures, scaled to each method's lattice, at a fixed length and at 0 K. A negative energy favours the boundary over the guest's lowest site in the bulk. In 20 tests, twice the area moved such an energy by about 0.04 eV on average (3 to 6% of the mean size), and by 0.2 eV at most. The lab check above isn't of these energies.", "sort": "in place of Al", "distance_from_the_boundary's_plane_A": 1.68, "segregation_energy_eV": {"r²SCAN": -0.25, "PBEsol": -0.23, "RPBE": -0.23}}, "by_coverage": [{"guests_per_nm2": 0.89, "guests'_spacing_along_their_rows_and_between_those_A": [8.5, 13.3], "doubts": ["Some of these results are doubtful; see the notes after them."], "results": {"r²SCAN": {"specific_resistance_fOhm_m2": 0.365, "conductance_per_fOhm_m2": 0.9222, "perfect_crystal's_ballistic_conductance_per_fOhm_m2": 1.39, "percent_of_channels_reflected": 33.6, "program's_estimate_of_the_k_sum's_error_in_the_conductance_percent": 0.8}, "PBEsol": {"specific_resistance_fOhm_m2": 0.313, "conductance_per_fOhm_m2": 1.004, "perfect_crystal's_ballistic_conductance_per_fOhm_m2": 1.46, "percent_of_channels_reflected": 31.4, "program's_estimate_of_the_k_sum's_error_in_the_conductance_percent": 0.6}, "LAK": {"specific_resistance_fOhm_m2": 0.378, "conductance_per_fOhm_m2": 0.8988, "perfect_crystal's_ballistic_conductance_per_fOhm_m2": 1.36, "percent_of_channels_reflected": 34.0, "program's_estimate_of_the_k_sum's_error_in_the_conductance_percent": 0.7}}, "clean_boundary's_specific_resistance_fOhm_m2": {"r²SCAN": 0.367, "PBEsol": 0.311, "LAK": 0.381}, "added_resistance_fOhm_m2": {"r²SCAN": -0.002, "PBEsol": 0.002, "LAK": -0.003}, "added_as_percent_of_the_clean": {"r²SCAN": 0, "PBEsol": 1, "LAK": -1}, "agreement": "The change is within our margin of 3% in every method.", "in_r²SCAN": {"guest's_neighbours_within_1.25_times_its_shortest_bonds_A": {"Al": [2.85, 2.85, 2.87, 2.87, 2.95, 2.95, 2.95, 2.95, 3.15, 3.15, 3.18, 3.29, 3.5]}, "widening_over_the_clean_boundary_A": 0.02, "grains'_slide_from_the_start_A": 0.07, "largest_change_in_a_distance_under_3.5_A_from_the_start_A": 0.08, "guest's_Bader_charge_e": "left out, as the program doubted its basins"}, "notes_on_the_results": {"doubts": ["In r²SCAN and PBEsol and LAK this cell or the clean one lacks the second, refined self-consistent run, so their difference is less sure."]}}, {"guests_per_nm2": 2.67, "guests'_spacing_along_their_rows_and_between_those_A": [2.8, 13.3], "doubts": ["Some of these results are doubtful; see the notes after them."], "results": {"r²SCAN": {"specific_resistance_fOhm_m2": 0.369, "conductance_per_fOhm_m2": 0.9187, "perfect_crystal's_ballistic_conductance_per_fOhm_m2": 1.39, "percent_of_channels_reflected": 33.9, "program's_estimate_of_the_k_sum's_error_in_the_conductance_percent": 0.7}, "PBEsol": {"specific_resistance_fOhm_m2": 0.319, "conductance_per_fOhm_m2": 0.9986, "perfect_crystal's_ballistic_conductance_per_fOhm_m2": 1.46, "percent_of_channels_reflected": 31.8, "program's_estimate_of_the_k_sum's_error_in_the_conductance_percent": 0.7}, "LAK": {"specific_resistance_fOhm_m2": 0.381, "conductance_per_fOhm_m2": 0.8963, "perfect_crystal's_ballistic_conductance_per_fOhm_m2": 1.36, "percent_of_channels_reflected": 34.2, "program's_estimate_of_the_k_sum's_error_in_the_conductance_percent": 0.7}}, "clean_boundary's_specific_resistance_fOhm_m2": {"r²SCAN": 0.367, "PBEsol": 0.311, "LAK": 0.381}, "added_resistance_fOhm_m2": {"r²SCAN": 0.002, "PBEsol": 0.008, "LAK": 0.001}, "added_as_percent_of_the_clean": {"r²SCAN": 1, "PBEsol": 2, "LAK": 0}, "agreement": "The change is within our margin of 3% in every method.", "in_r²SCAN": {"guest's_neighbours_within_1.25_times_its_shortest_bonds_A": {"Mg": [2.82, 2.82], "Al": [2.91, 2.91, 2.99, 2.99, 3.02, 3.02, 3.14, 3.14, 3.22, 3.24, 3.43]}, "widening_over_the_clean_boundary_A": 0.07, "grains'_slide_from_the_start_A": 0.25, "largest_change_in_a_distance_under_3.5_A_from_the_start_A": 0.18, "guest's_Bader_charge_e": "left out, as the program doubted its basins"}, "notes_on_the_results": {"doubts": ["In r²SCAN and PBEsol and LAK this cell or the clean one lacks the second, refined self-consistent run, so their difference is less sure."]}}], "the_boundary": {"about": "In r²SCAN, for the clean boundary in the periodic bicrystal. A bond joins atoms within 3.41 Å. An atom is disturbed if its neighbours lie, as a root mean square, over a tenth of the shortest bond from their places in either grain.", "lattice_constants_A": [3.995, 3.995, 3.995], "energy_J_m2": 0.542, "excess_volume_A3_per_A2": 0.36, "repeat's_area_A2": 37.4, "the_boundary's_plane_is": "a glide plane", "disturbed_atoms_per_nm2": 32.1, "net_bonds_missing_per_nm2": 16.0, "shortest_distances_A": {"bicrystal": {"Al–Al": 2.66}, "bulk": {"Al–Al": 2.82}}}, "structure_at_2.67_guests_per_nm2": {"guest's_place_among_the_atoms_between_counted_from_0": 19, "repeat_in_the_plane_A": [[2.8246, 0.0, 0.0], [0.0, 13.2488, 0.0]], "lower_crystal": {"fills_the_heights_below_A": 4.47, "vectors_A": [[-2.8246, 0.0, 0.0], [0.0, -13.2488, 0.0], [1.4123, 2.4089, 0.4258]], "atoms_A": [["Al", 2.126, 11.118, 7.664]]}, "atoms_between_A": [["Al", 0.714, 7.508, 4.687], ["Al", 2.126, 9.92, 5.123], ["Al", 0.714, 12.325, 5.553], ["Al", 2.126, 1.483, 5.98], ["Al", 0.714, 3.875, 6.415], ["Al", 2.126, 6.29, 6.821], ["Al", 0.714, 8.712, 7.238], ["Al", 2.126, 11.131, 7.689], ["Al", 0.714, 0.298, 8.127], ["Al", 2.126, 2.675, 8.601], ["Al", 0.714, 5.093, 8.979], ["Al", 2.126, 7.516, 9.361], ["Al", 0.714, 9.902, 9.778], ["Al", 2.126, 12.369, 10.244], ["Al", 0.714, 1.468, 10.808], ["Al", 2.126, 3.917, 11.134], ["Al", 0.714, 6.341, 11.494], ["Al", 2.126, 8.667, 11.978], ["Al", 0.714, 11.096, 12.227], ["Mg", 2.126, 0.16, 13.295], ["Al", 0.714, 2.795, 13.295], ["Al", 2.126, 5.341, 13.631], ["Al", 2.126, 10.136, 14.338], ["Al", 0.714, 7.665, 14.336], ["Al", 2.126, 3.561, 15.579], ["Al", 0.714, 1.166, 15.765], ["Al", 2.126, 12.047, 16.237], ["Al", 0.714, 9.554, 16.649], ["Al", 2.126, 7.113, 16.837], ["Al", 0.714, 4.807, 17.564], ["Al", 2.126, 2.315, 18.006], ["Al", 0.714, 13.177, 18.382], ["Al", 2.126, 10.764, 18.782], ["Al", 0.714, 8.326, 19.142], ["Al", 2.126, 5.979, 19.65], ["Al", 0.714, 3.551, 20.097], ["Al", 2.126, 1.125, 20.536], ["Al", 0.714, 11.958, 20.927], ["Al", 2.126, 9.545, 21.322], ["Al", 0.714, 7.163, 21.784], ["Al", 2.126, 4.753, 22.211], ["Al", 0.714, 2.336, 22.647], ["Al", 2.126, 13.161, 23.087], ["Al", 0.714, 10.75, 23.498], ["Al", 2.126, 8.351, 23.929], ["Al", 0.714, 5.943, 24.355], ["Al", 2.126, 3.536, 24.779], ["Al", 0.714, 1.13, 25.214]], "upper_crystal": {"fills_the_heights_above_A": 25.436, "vectors_A": [[2.8246, 0.0, 0.0], [0.0, 13.2488, 0.0], [-1.4123, -2.4089, 0.4258]], "atoms_A": [["Al", 2.126, 4.738, 22.243]]}}, "run_times": ["r²SCAN relaxation between two leads, in our DFT code (80 atoms): 9 s on one H200.", "r²SCAN relaxation of a bicrystal and its third vector, in our DFT code, 2 runs (204 atoms): 18 to 111 s each on 32 vCPUs (AMD EPYC, AMD EPYC 9755).", "r²SCAN relaxation between two leads, in our DFT code, 2 runs (80 to 240 atoms): 40 to 181 s each on 32 vCPUs (AMD EPYC 9755).", "r²SCAN transmission in our DFT code (354 atoms): 303 s on one H100.", "PBEsol transmission in our DFT code (354 atoms): 319 s on one H100.", "LAK transmission in our DFT code (354 atoms): 525 s on one H100.", "r²SCAN transmission in our DFT code, 2 runs (118 atoms): 287 to 850 s each on 32 vCPUs (AMD EPYC, AMD EPYC 9755).", "PBEsol transmission in our DFT code, 2 runs (118 atoms): 241 to 1,050 s each on 32 vCPUs (AMD EPYC, Intel Xeon).", "LAK transmission in our DFT code, 2 runs (118 atoms): 1,239 to 1,723 s each on 32 vCPUs (Intel Xeon, Intel Xeon 6975P-C).", "r²SCAN relaxation of a bicrystal and its third vector, in our DFT code, 2 runs (68 atoms): 21 to 85 s each on 16 vCPUs (AMD EPYC 9755, Intel Xeon)."]}